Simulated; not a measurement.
{"formula": "K2PbCoO4", "space_group": "I-4", "property": "relaxed structure and formation energy", "method": {"name": "r²SCAN+U (U = 2.3 eV on Co)", "program": "dft", "known_error": "On oxides and halides with a U in our tests, it missed measured formation enthalpies by 0.03 eV per atom and volumes by 1% on average. Its competing phases and elements may have used any of our builds. Put on one zero, their energies agreed within 0.13 meV per atom in nine of ten, but about one magnetic run in fifty ended in another state."}, "notes": ["A learned potential took the relaxation's first steps, and DFT finished it. No distortion of lower symmetry was looked for, except any that an order of spins or orbitals brings, so the crystal may be unstable against one.", "The values with spin–orbit coupling rest on a further run, with no atom moved and the spins started along c. All the others leave it out. In our tests on four compounds of Pb, formation energies lay 0.12 eV per atom below measured enthalpies on average without the coupling, and 0.03 below with it.", "The hull is built from a list of measured and predicted phases of these elements, in the same method. Most of those were relaxed by a learned potential and then loosely by DFT, which in a few left the potential's cell as it was.", "The energies of the metals with a U, and of O₂, F₂ and Cl₂, each have a shift that is fitted to measured formation enthalpies.", "A label such as K1 counts that element's sites, in the structure's order.", "The formation energy is relative to bcc K, fcc Pb, Co's fitted energy and O₂'s fitted energy.", "Our list of phases has no other structure of this formula, so none was compared.", "In our tests on oxides, the gap in r²SCAN with a U missed measured ones by 0.5 eV on average, and was about as often too wide as too narrow.", "r²SCAN+U can choose the wrong magnetic order, or give one to a crystal that really has none."], "caution": "Some of these results are doubtful; see the notes after them.", "structure": {"cell": {"a": 6.033, "c": 7.433}, "sites": [["K", "2a", 0, 0, 0], ["K", "2c", 0, 0.5, 0.25], ["Pb", "2b", 0, 0, 0.5], ["Co", "2d", 0, 0.5, 0.75], ["O", "8g", 0.1611, 0.2518, 0.6433]], "relaxed_in": "r²SCAN+U (U = 2.3 eV on Co)", "before_relaxation": {"source": "a calculated one from the Alexandria database", "space_group": "I-4", "cell": {"a": 6.067, "c": 7.766}, "sites": [["K", "2a", 0, 0, 0], ["K", "2c", 0, 0.5, 0.25], ["Pb", "2b", 0, 0, 0.5], ["Co", "2d", 0, 0.5, 0.75], ["O", "8g", 0.1586, 0.2554, 0.643]]}}, "values": {"formation_energy_eV_per_atom": -1.383, "energy_above_hull_meV_per_atom": 56, "band_gap_eV": 0.5, "gap_is_direct": false, "least_direct_gap_eV": 0.52, "density_g_per_cm3": 5.01, "volume_Å3_per_atom": 16.91, "magnetic_order": "ferromagnetic", "kind_of_order_is_decided_in_this_method": true, "net_moment_μB_per_formula_unit": 3.0, "formation_energy_with_spin_orbit_eV_per_atom": -1.36, "band_gap_with_spin_orbit_eV": 0.48, "dimensions_of_bonding": 3, "is_polar": false, "nearest_neighbours_Å": {"Co–O": 1.95, "Pb–O": 2.09, "K–O": 2.67}, "neighbours": {"K1": "8 O (4 at 2.75 and 4 at 3.21 Å)", "K2": "8 O (4 at 2.67 and 4 at 3.43 Å)", "Pb": "4 O at 2.09 Å [PbO₄ tetrahedron, angles 105 to 119°]", "Co": "4 O at 1.95 Å [CoO₄, with angles of 99 and 132°]", "O": "1 Co at 1.95 Å, 1 Pb at 2.09 Å (Co–O–Pb 122°) and 4 K (2 at 2.67 to 2.75 and 2 at 3.21 to 3.43 Å)"}, "shortest_distances_of_other_pairs_Å": {"K–K": 3.54, "K–Pb": 3.54, "K–Co": 3.54, "Pb–Co": 3.54}, "lowest_mixture_of_other_formulas": [{"formula": "K2PbO3", "space_group": "P6_3/mcm", "share_of_atoms": 0.45, "formation_energy_eV_per_atom": -1.476, "structure_is_from": "the Materials Project"}, {"formula": "KCoO2", "space_group": "P4/nmm", "share_of_atoms": 0.2, "formation_energy_eV_per_atom": -1.435, "structure_is_from": "the Materials Project"}, {"formula": "Co3O4", "space_group": "Fd-3m", "share_of_atoms": 0.175, "formation_energy_eV_per_atom": -1.309, "structure_is_from": "the Materials Project"}, {"formula": "K2Pb2O3", "space_group": "I2_13", "share_of_atoms": 0.175, "formation_energy_eV_per_atom": -1.483, "structure_is_from": "the Materials Project"}], "energy_above_that_mixture_meV_per_atom": 56}, "notes_on_the_results": {"notes": ["Through its 4 O, Pb shares corners with 4 Co. Through its 4 O, Co shares corners with 4 Pb. That count leaves out K.", "Occupations of the d shells' natural orbitals, out of 1 for each spin, with U = 2.3 eV on Co: Co, majority 1.00, 0.99 × 3, 0.97 and minority 0.98, 0.95, 0.15, 0.09 × 2.", "The electrons with a U may settle in several states, and this is the lowest that a search found in this cell.", "The band gap runs from the top of the valence bands at the zone-boundary point k = (0.5, 0.5, 0.5) in the minority spin to the bottom of the conduction bands at Γ in the other. The least direct gap within one spin lies at Γ. Here k is in the reciprocal axes of the conventional cell.", "Spin–orbit coupling changes the gap by at most a third, and on average narrows the direct gaps by under a third of the least one, so the bands are taken not to be inverted by it."]}, "run_times": {"relaxation_and_ground_state": ["The learned potential PET-OMat, first guess at the structure, which DFT may not use (8 atoms): 10 s on 4 vCPUs (AMD EPYC).", "r²SCAN+U single point, 12 runs (spin-polarised): from 6 s (8 atoms, 45 k-points, light settings) to 51 s (8 atoms, 432 k-points) on 4 vCPUs (Intel Xeon), summing to 3.9 min.", "r²SCAN+U single point, 8 runs (spin-polarised): from 12 s (16 atoms, 64 k-points, light settings) to 56 s (32 atoms, 108 k-points) on 16 vCPUs, summing to 3.6 min.", "r²SCAN+U search for the lowest filling of the orbitals, 2 runs (8 atoms, 16 k-points, spin-polarised, light settings): 6 to 27 s each on 4 vCPUs (Intel Xeon).", "r²SCAN+U relaxation (8 atoms, 5×5×5 k-mesh, spin-polarised, 6 steps): 12 s on 16 vCPUs (Intel Xeon).", "r²SCAN+U single point (8 atoms, 5×5×5 k-mesh, light settings): 8 s on 4 vCPUs (Intel Xeon).", "r²SCAN+U single point with band energies, 2 runs (8 atoms, 432 k-points, spin-polarised): 21 s (bands at 16 k-points) and 32 s (bands at 149 k-points) on 16 vCPUs (Intel Xeon).", "r²SCAN+U single point with band energies (8 atoms, 96 k-points, bands at 11 k-points, spin-polarised): 13 s on 4 vCPUs (Intel Xeon).", "r²SCAN+U+SOC single point with band energies (8 atoms, 96 k-points, bands at 11 k-points): 39 s on 4 vCPUs (Intel Xeon).", "r²SCAN+U+SOC single point with band energies (8 atoms, 96 k-points, with a search for the band edges over many further k-points): 11 s on 16 vCPUs (AMD EPYC).", "Together these used 1.7 vCPU-hours."]}}